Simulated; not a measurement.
{"formula": "Sc2HfZn6", "space_group": "P6/mmm", "property": "orbital make-up of the electronic states", "method": {"name": "r²SCAN, with Löwdin's projections of the states", "program": "our DFT code", "known_error": "In our tests on 61 crystals, our DFT code and VASP agreed within 0.05 eV on a centre and 1 point on a share nine times in ten, but another choice of orbitals often changes a share by 10 to 60% of itself, and typically moves a centre by 0.1 eV, or by 0.3 for an early metal's d and 0.7 for a metal's p."}, "notes": ["Our DFT code projects the states on free atoms' orbitals, made orthogonal by Löwdin's method, and our own script averages over energy, so counts and shares are approximate.", "A shell's centre is the mean energy of the middle 80% of its filled states, over all its element's atoms, and its marks are the means around their 10% and 90% points. Its count includes its share of the bonds, so a formally empty shell has one too.", "In our tests against measurement (in arXiv:1505.05245 and arXiv:2007.11150), r²SCAN put the d states of Zn and Cd 1.6 to 3.2 eV too high.", "Energies are from the Fermi level, and states are counted down to −17 eV. A shell may have gaps between its marks, so its centre is a mean and needn't be a level. Weight in a distant band can pull a mark far out, and the centre too.", "Densities of states are of both spins, and are converged to about 5%, except beside narrow peaks and in dips. Those at the Fermi level are averaged over about 0.1 eV, so beside a steep edge they take in its tail.", "The rest of the states lies in shells that aren't named, such as most elements' outer s, or in no orbital, as between the atoms. Most metals' empty p shells aren't projected on, so their neighbours' counts and shares take in part of that weight.", "The d shell of Sc is wide enough to take in part of the neighbours' states, so its weight in the filled states and at the Fermi level can be too high.", "These states are calculated without spin–orbit coupling, which would split Hf 5d."], "caution": "The crystal's structure or ground state is in some doubt; see the notes after the results.", "structure": {"cell": {"a": 7.447, "c": 3.158}, "sites": [["Sc", "2c", "1/3", "2/3", 0], ["Hf", "1a", 0, 0, 0], ["Zn", "6k", 0.3326, 0, 0.5]], "relaxed_in": "r²SCAN", "starting_structure": "a calculated one from the Alexandria database"}, "values": {"filled_shells": {"Sc 3d": {"electrons_per_atom": 2.2, "centre_eV": -1.67, "lower_mark_eV": -5.4, "upper_mark_eV": -0.2}, "Hf 5d": {"electrons_per_atom": 3.7, "centre_eV": -1.98, "lower_mark_eV": -5.9, "upper_mark_eV": -0.3}, "Zn 3d": {"electrons_per_atom": 9.9, "centre_eV": -7.34, "lower_mark_eV": -7.8, "upper_mark_eV": -6.8}}, "states_at_the_fermi_level_per_eV_per_atom": 0.54, "mean_states_per_eV_per_atom_in_ranges_from_the_fermi_level": {"−1.5 to 0 eV": 0.59, "−0.3 to 0 eV": 0.52, "0 to 0.3 eV": 0.62, "0 to 1.5 eV": 0.46}, "shares_at_the_fermi_level_percent": {"Sc 3d": 45, "Hf 5d": 26, "Zn 3d": 2, "the rest": 27}, "states_at_the_fermi_level_per_eV_per_atom_of_its_element": {"Sc 3d": 1.09, "Hf 5d": 1.27, "Zn 3d": 0.017}}, "ground_state": {"method": "r²SCAN", "program": "our DFT code", "energy_above_hull_meV_per_atom": 6, "magnetic_order": "ferromagnetic"}, "notes_on_the_results": {"notes": ["Within 1.5 eV of the Fermi level the density of states, per eV and atom and averaged over about 0.1 eV, is highest (0.73) at −0.85 eV. It stays above half of that from −1.78 to +1.08 eV, which reaches beyond those 1.5 eV. Within 1.5 eV of the Fermi level it is lowest (0.31) at +1.30 eV.", "The remaining notes are on the crystal's structure and ground state.", "DFT often gives a metal weak moments that the real one lacks, so this one's may not be real."]}, "run_times": {"this_property": ["Our DFT code, r²SCAN single point with density of states (9 atoms, 396 k-points, 2,100-point k-mesh for the density of states, spin-polarised): 30 s on 16 vCPUs (AMD EPYC)."]}}